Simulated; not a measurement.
{"formula": "NbSe2", "space_group": "P6_3/mmc", "property": "Raman spectrum", "method": {"name": "harmonic modes at Γ, from force constants by displacements in r²SCAN+rVV10", "program": "The DFT code, with our own scripts for the modes and their symmetries", "known_error": "In our tests on 8 metals, half of 23 measured Raman lines were met within 2.1%, but three were 13 to 15% off."}, "notes": ["Only a few kinds of bond are examined in naming a mode's motion, so it may also stretch others.", "The lines' areas aren't calculated.", "Scattering by magnons is left out.", "The k-points can move a metal's low modes far: in our tests a denser mesh raised one by half in one metal, and made a large imaginary one real in another.", "The remaining notes are on the crystal's structure and ground state.", "r²SCAN+rVV10 can give a metal moments that are too large, or that the real one lacks, and can choose the wrong order."], "caution": "Some of these results are doubtful; see the notes after them.", "structure": {"cell": {"a": 3.472, "c": 12.994}, "sites": [["Nb", "2c", "1/3", "2/3", 0.25], ["Se", "4f", "1/3", "2/3", 0.6216]], "relaxed_in": "r²SCAN+rVV10", "starting_structure": "a calculated one from the Materials Project"}, "values": {"lines_allowed_by_symmetry": 4, "strongest_line_cm-1": null, "strongest_line_percent_of_area": null, "strongest_line_efficiency_1e-9_per_cm_per_sr": null, "total_efficiency_1e-9_per_cm_per_sr": null, "lines": [{"frequency_cm-1": 21, "symmetry": "E2g", "kinetic_energy_and_motion": "Se 63%, Nb 37%"}, {"frequency_cm-1": 133, "symmetry": "E1g", "kinetic_energy_and_motion": "Se 100%"}, {"frequency_cm-1": 231, "symmetry": "A1g", "kinetic_energy_and_motion": "Se 100%"}, {"frequency_cm-1": 238, "symmetry": "E2g", "kinetic_energy_and_motion": "Nb 63%, Se 37%; stretches Nb–Se"}], "optical_modes_by_where_symmetry_allows_them": {"Raman": "A1g + E1g + 2E2g", "infrared": "A2u + E1u", "neither Raman nor infrared": "2B1g + B2u + E2u"}}, "ground_state": {"method": "r²SCAN+rVV10", "program": "dft", "energy_above_hull_meV_per_atom": 0, "magnetic_order": "ferromagnetic", "kind_of_order_is_decided_in_this_method": false}, "notes_on_the_results": {"notes": ["In r²SCAN+rVV10 the crystal has no gap, so any laser would be in resonance.", "A separate calculation of its harmonic spectrum, by frozen waves, found no imaginary mode at its own wavevectors.", "The remaining notes are on the crystal's structure and ground state.", "The magnetic order is undecided, since the lowest states are too close to rank with confidence."]}, "run_times": {"this_property": ["r²SCAN+rVV10 finite-difference Γ-point phonons with their ground state (6 atoms, 784 k-points, spin-polarised): 3.1 min on 16 vCPUs (AMD EPYC)."]}}